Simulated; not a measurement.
{"formula": "Ag2CdSiSeS3", "space_group": "Cm", "property": "shifts of the vibrations at Γ with pressure", "method": {"name": "harmonic modes at Γ, from force constants by perturbation theory in r²SCAN, in cells with 2% less and more volume, with the shape and atoms relaxed", "program": "The DFT code, with our own scripts for the modes and their slopes", "known_error": "In our tests on 14 insulators without moments, half of 62 measured slopes, all under 10 cm⁻¹ per GPa, were met within 0.4, and nine in ten within 1.1."}, "notes": ["A Grüneisen parameter is −d ln ν/d ln V, and a slope is that times the frequency over the bulk modulus, both at zero pressure and 0 K.", "Under 50 cm⁻¹ neither a Grüneisen parameter nor a slope counts as a value, since a small error in the forces can change them much.", "In our tests, two codes' Grüneisen parameters differed by up to 0.15 for lines above 170 cm⁻¹, and mostly by up to 0.4 for those from 90 to 150, and none under 90 was compared. For a line near 90 cm⁻¹ that pressure softens fast, they were −5.9 and −4.4.", "Polar modes are taken at their transverse frequencies.", "The cell's angles change too, so the axes' changes needn't add up to the volume's.", "The remaining notes are on the crystal's structure and ground state.", "r²SCAN puts Cu's and Ag's filled d levels too high, so such a compound's gap is typically 0.6 to 1.1 eV too narrow, and can close."], "values": {"highest_mode_slope_cm-1_per_GPa": 9.4, "highest_mode_gruneisen_parameter": 1.12, "least_gruneisen_parameter_of_modes_from_50_cm-1": 0.1, "modes": [{"frequency_cm-1": 34, "symmetry": "A′", "allowed_in": "Raman and infrared", "gruneisen_parameter": null, "slope_cm-1_per_GPa": null, "kinetic_energy_and_motion": "Ag 51%, Cd 31%"}, {"frequency_cm-1": 35, "symmetry": "A″", "allowed_in": "Raman and infrared", "gruneisen_parameter": null, "slope_cm-1_per_GPa": null, "kinetic_energy_and_motion": "Cd 43%, Ag 41%"}, {"frequency_cm-1": 50, "symmetry": "A″", "allowed_in": "Raman and infrared", "gruneisen_parameter": null, "slope_cm-1_per_GPa": null, "kinetic_energy_and_motion": "Ag 87%"}, {"frequency_cm-1": 60, "symmetry": "A′", "allowed_in": "Raman and infrared", "gruneisen_parameter": 1.0, "slope_cm-1_per_GPa": 1.0, "kinetic_energy_and_motion": "Ag 83%"}, {"frequency_cm-1": 65, "symmetry": "A″", "allowed_in": "Raman and infrared", "gruneisen_parameter": 1.7, "slope_cm-1_per_GPa": 1.9, "kinetic_energy_and_motion": "Ag 89%"}, {"frequency_cm-1": 78, "symmetry": "A′", "allowed_in": "Raman and infrared", "gruneisen_parameter": 0.1, "slope_cm-1_per_GPa": 0.2, "kinetic_energy_and_motion": "Cd 69%, Ag 16%"}, {"frequency_cm-1": 128, "symmetry": "A′", "allowed_in": "Raman and infrared", "gruneisen_parameter": 1.9, "slope_cm-1_per_GPa": 4.1, "kinetic_energy_and_motion": "Se 43%, Ag 35%"}, {"frequency_cm-1": 131, "symmetry": "A″", "allowed_in": "Raman and infrared", "gruneisen_parameter": 1.9, "slope_cm-1_per_GPa": 4.3, "kinetic_energy_and_motion": "Se 49%, Ag 24%"}, {"frequency_cm-1": 154, "symmetry": "A′", "allowed_in": "Raman and infrared", "gruneisen_parameter": 2.1, "slope_cm-1_per_GPa": 5.4, "kinetic_energy_and_motion": "Cd 28%, S 27%, Se 19%"}, {"frequency_cm-1": 184, "symmetry": "A″", "allowed_in": "Raman and infrared", "gruneisen_parameter": 1.41, "slope_cm-1_per_GPa": 4.4, "kinetic_energy_and_motion": "S 44%, Se 29%"}, {"frequency_cm-1": 189, "symmetry": "A′", "allowed_in": "Raman and infrared", "gruneisen_parameter": 1.51, "slope_cm-1_per_GPa": 4.8, "kinetic_energy_and_motion": "Se 48%, S 28%"}, {"frequency_cm-1": 228, "symmetry": "A″", "allowed_in": "Raman and infrared", "gruneisen_parameter": 1.58, "slope_cm-1_per_GPa": 6.1, "kinetic_energy_and_motion": "S 87%"}, {"frequency_cm-1": 235, "symmetry": "A′", "allowed_in": "Raman and infrared", "gruneisen_parameter": 1.49, "slope_cm-1_per_GPa": 6.0, "kinetic_energy_and_motion": "S 73%, Se 16%"}, {"frequency_cm-1": 248, "symmetry": "A″", "allowed_in": "Raman and infrared", "gruneisen_parameter": 1.3, "slope_cm-1_per_GPa": 5.5, "kinetic_energy_and_motion": "S 85%"}, {"frequency_cm-1": 267, "symmetry": "A′", "allowed_in": "Raman and infrared", "gruneisen_parameter": 1.49, "slope_cm-1_per_GPa": 6.8, "kinetic_energy_and_motion": "S 83%"}, {"frequency_cm-1": 269, "symmetry": "A″", "allowed_in": "Raman and infrared", "gruneisen_parameter": 1.46, "slope_cm-1_per_GPa": 6.7, "kinetic_energy_and_motion": "S 90%"}, {"frequency_cm-1": 280, "symmetry": "A′", "allowed_in": "Raman and infrared", "gruneisen_parameter": 1.16, "slope_cm-1_per_GPa": 5.5, "kinetic_energy_and_motion": "S 90%"}, {"frequency_cm-1": 337, "symmetry": "A′", "allowed_in": "Raman and infrared", "gruneisen_parameter": 0.78, "slope_cm-1_per_GPa": 4.5, "kinetic_energy_and_motion": "S 62%, Si 25%"}, {"frequency_cm-1": 434, "symmetry": "A′", "allowed_in": "Raman and infrared", "gruneisen_parameter": 0.98, "slope_cm-1_per_GPa": 7.2, "kinetic_energy_and_motion": "Si 56%, S 41%; stretches Si–S"}, {"frequency_cm-1": 471, "symmetry": "A″", "allowed_in": "Raman and infrared", "gruneisen_parameter": 1.0, "slope_cm-1_per_GPa": 8.0, "kinetic_energy_and_motion": "Si 62%, S 38%; stretches Si–S"}, {"frequency_cm-1": 499, "symmetry": "A′", "allowed_in": "Raman and infrared", "gruneisen_parameter": 1.12, "slope_cm-1_per_GPa": 9.4, "kinetic_energy_and_motion": "Si 64%, S 36%; stretches Si–S"}], "bulk_modulus_GPa": 59, "percent_change_of_axes_for_1_percent_of_volume": {"a": 0.29, "b": 0.37, "c": 0.35}}, "structure": {"cell": {"a": 8.005, "b": 7.876, "c": 7.055, "beta": 124.02}, "sites": [["Ag", "4b", 0, 0.2284, 0], ["Cd", "2a", 0.4811, 0, 0.4862], ["Si", "2a", 0.9773, 0, 0.4823], ["Se", "2a", 0.321, 0, 0.7285], ["S", "2a", 0.8676, 0, 0.6972], ["S", "4b", 0.3756, 0.2827, 0.2621]], "relaxed_in": "r²SCAN", "starting_structure": "a calculated one from the Open Quantum Materials Database"}, "ground_state": {"method": "r²SCAN", "program": "dft", "energy_above_hull_meV_per_atom": 25, "magnetic_order": "none"}, "notes_on_the_results": {"notes": ["A separate calculation of its harmonic spectrum, by frozen waves, found no imaginary mode at its own wavevectors."]}, "run_times": {"this_property": ["r²SCAN relaxation in a fixed cell, 7 runs (8 atoms, 200 k-points): from 12 s (2 steps) to 30 s (6 steps) on 16 vCPUs (AMD EPYC), summing to 2.7 min.", "r²SCAN DFPT Γ-point phonons with their ground state, 4 runs (8 atoms): from 38 s (128 k-points) to 91 s (480 k-points) on 16 vCPUs (AMD EPYC), summing to 4.8 min.", "Together these used 2.0 vCPU-hours."]}}